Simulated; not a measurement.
{"formula": "NiPd14In", "space_group": "Amm2", "property": "relaxed structure and formation energy", "method": {"name": "r²SCAN", "program": "dft", "known_error": "On magnetic metals in our tests, it missed measured formation enthalpies by 0.08 eV per atom and volumes by 2% on average. Its competing phases and elements may have used any of our builds. Put on one zero, their energies agreed within 0.13 meV per atom in nine of ten, but about one magnetic run in fifty ended in another state."}, "notes": ["A learned potential took the relaxation's first steps, and DFT finished it. No distortion of lower symmetry was looked for, except any that an order of spins or orbitals brings, so the crystal may be unstable against one.", "The hull is built from a list of measured and predicted phases of these elements, in the same method. Most of those were relaxed by a learned potential and then loosely by DFT, which in a few left the potential's cell as it was.", "In our tests the cohesive energies of 22 transition metals missed by 0.4 eV per atom on average, and a compound carries its elements' errors in proportion.", "The states at the Fermi level are averaged over about 0.1 eV.", "A label such as Pd1 counts that element's sites, in the structure's order.", "Our list of phases has no other structure of this formula, so none was compared.", "r²SCAN can give a metal moments that are too large, or that the real one lacks, and can choose the wrong order."], "caution": "Some of these results are doubtful; see the notes after them.", "structure": {"cell": {"a": 9.057, "b": 5.571, "c": 9.524}, "sites": [["Ni", "2a", 0, 0, 0], ["Pd", "2b", 0.5, 0, 0.1556], ["Pd", "2b", 0.5, 0, 0.656], ["Pd", "4c", 0.2478, 0, 0.8262], ["Pd", "4c", 0.2519, 0, 0.3249], ["Pd", "4d", 0, 0.2509, 0.2486], ["Pd", "4e", 0.5, 0.2492, 0.9061], ["Pd", "8f", 0.2453, 0.2467, 0.0742], ["In", "2a", 0, 0, 0.4959]], "relaxed_in": "r²SCAN", "before_relaxation": {"source": "a calculated one from the Alexandria database", "space_group": "Amm2", "cell": {"a": 9.166, "b": 5.615, "c": 9.637}, "sites": [["Ni", "2a", 0, 0, 0], ["Pd", "2b", 0.5, 0, 0.1626], ["Pd", "2b", 0.5, 0, 0.663], ["Pd", "4c", 0.2466, 0, 0.8331], ["Pd", "4c", 0.2519, 0, 0.3313], ["Pd", "4d", 0, 0.2497, 0.252], ["Pd", "4e", 0.5, 0.249, 0.913], ["Pd", "8f", 0.2462, 0.2469, 0.081], ["In", "2a", 0, 0, 0.5006]]}}, "values": {"formation_energy_eV_per_atom": -0.092, "energy_above_hull_meV_per_atom": 44, "cohesive_energy_eV_per_atom": 4.12, "band_gap_eV": 0.0, "states_at_fermi_level_per_eV_per_atom": 1.12, "unenhanced_sommerfeld_coefficient_mJ_per_K2_per_mol_of_atoms": 2.64, "density_g_per_cm3": 11.5, "volume_Å3_per_atom": 15.02, "magnetic_order": "ferromagnetic", "kind_of_order_is_decided_in_this_method": true, "net_moment_μB_per_formula_unit": 4.59, "dimensions_of_bonding": 3, "is_polar": true, "nearest_neighbours_Å": {"Ni–Pd": 2.71, "Pd–Pd": 2.73, "Pd–In": 2.74}, "neighbours": {"Ni": "10 Pd at 2.71 to 2.79 Å and 2 In at 2.79 Å [anticuboctahedron]", "Pd1, Pd2 and Pd6": "12 Pd at 2.75 to 2.81 Å [anticuboctahedron]", "Pd3": "11 Pd at 2.73 to 2.80 Å and 1 Ni at 2.79 Å [cuboctahedron]", "Pd4": "11 Pd (6 at 2.76, 3 at 2.77 and 2 at 2.79 Å) and 1 In at 2.80 Å [cuboctahedron]", "Pd5": "2 In at 2.74 and 2.78 Å, 8 Pd at 2.74 to 2.80 Å and 2 Ni at 2.75 and 2.77 Å [anticuboctahedron]", "Pd7": "1 Ni at 2.71 Å, 10 Pd at 2.73 to 2.82 Å and 1 In at 2.74 Å [cuboctahedron]", "In": "10 Pd (6 at 2.74, 2 at 2.78 and 2 at 2.80 Å) and 2 Ni at 2.79 Å [anticuboctahedron]"}, "lowest_mixture_of_other_formulas": [{"formula": "Pd8In", "space_group": "I4/mmm", "share_of_atoms": 0.562, "formation_energy_eV_per_atom": -0.231, "structure_is_from": "Alexandria"}, {"formula": "NiPd3", "space_group": "P4/mmm", "share_of_atoms": 0.25, "formation_energy_eV_per_atom": -0.023, "structure_is_by_analogy": true}, {"formula": "Pd", "share_of_atoms": 0.188}], "energy_above_that_mixture_meV_per_atom": 44}, "notes_on_the_results": {"notes": ["The formation energy is relative to ferromagnetic fcc Ni, fcc Pd (ferromagnetic in r²SCAN, unlike the real metal; the moments lower that metal by about 10 meV per Pd atom) and tetragonal In.", "A distortion to a lower symmetry shifts atoms by up to 0.05 Å, which is averaged out in the structure that is given."]}, "run_times": {"relaxation_and_ground_state": ["The learned potential PET-OMat, first guess at the structure, which DFT may not use (16 atoms): 7 s on 4 vCPUs (Intel Xeon).", "r²SCAN single point, 2 runs (16 atoms): 49 s (180 k-points, light settings) and 52 s (48 k-points, spin-polarised) on 4 vCPUs (Intel Xeon).", "r²SCAN single point, 13 runs (spin-polarised): from 23 s (16 atoms, 180 k-points, light settings) to 10 min (64 atoms, 48 k-points, light settings) on 16 vCPUs, summing to 39 min.", "r²SCAN relaxation, 5 runs (spin-polarised): from 88 s (16 atoms, 180 k-points, 5 steps) to 26 min (64 atoms, 49 k-points, 9 steps) on 16 vCPUs (Intel Xeon), summing to 48 min.", "r²SCAN single point with band energies (16 atoms, 1,008 k-points, bands at 188 k-points, spin-polarised): 6.1 min on 16 vCPUs (Intel Xeon).", "Together these used 25 vCPU-hours."]}}